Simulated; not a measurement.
{"formula": "Cs2AmCl6", "space_group": "I4/mmm", "property": "Bader charges", "method": {"name": "r²SCAN+rVV10, with Bader's analysis of the density", "program": "our DFT code", "known_error": "In our tests on over 100 crystals, our DFT code's and VASP's mean charges of an element differed by 0.01 e in the median, and by about 0.3 e at most, in perchlorates, where our DFT code's match a calculation with all the electrons."}, "notes": ["Sites are numbered by element in the order of the structure's list, and are given only where an element's atoms differ by 0.05 e or more.", "A Bader charge is not an oxidation state: in a salt it's usually smaller, and in an alloy it also counts how the atoms share the space.", "Our own script averages the atoms' charges, and gives any maximum of the density on a bond between two like atoms of a non-metal or metalloid to those atoms.", "The values leave out spin–orbit coupling.", "The remaining notes are on the crystal's structure and ground state.", "Nearly all the compounds of Am from which the hull is built are copies of like elements' compounds, so a missing competing phase is likelier than usual.", "A partly filled 5f shell has several states in r²SCAN, and a calculation can end in one that is up to 0.1 eV per atom above the lowest, with another gap and another ranking of the magnetic orders. An order of the 5f electrons can distort a crystal far more here than it really does: in our tests it strained a cubic one by 3.5%. In our tests against measurement, r²SCAN bound trivalent americium too weakly, by about 0.8 eV for each Am atom, and tetravalent by 0.4. So it can make americium divalent where it really isn't.", "r²SCAN puts the filled 5f levels of americium too high and the empty ones too low, so the real gap may be much wider than r²SCAN's, as it was by 1.5 to 2 eV in our tests of three dioxides.", "r²SCAN+rVV10 can choose the wrong magnetic order, or give one to a crystal that really has none."], "caution": "The crystal's structure or ground state is in some doubt; see the notes after the results.", "values": {"mean_charges_e": {"Cs": 0.88, "Am": 2.12, "Cl": -0.65}, "charges_of_unlike_sites_e": {"Cl1": -0.69, "Cl2": -0.62}, "mean_basin_volumes_Å3": {"Cs": 36.9, "Am": 17.4, "Cl": 32.2}}, "structure": {"cell": {"a": 7.316, "c": 10.645}, "sites": [["Cs", "4d", 0, 0.5, 0.25], ["Am", "2a", 0, 0, 0], ["Cl", "4e", 0, 0, 0.2475], ["Cl", "8h", 0.2485, 0.2485, 0]], "relaxed_in": "r²SCAN+rVV10", "starting_structure": "a guess, made by putting other elements into another crystal's structure, with its cell estimated from like compounds, by learned potentials and a fit to DFT's volumes"}, "ground_state": {"method": "r²SCAN+rVV10", "program": "our DFT code", "energy_above_hull_meV_per_atom": 0, "magnetic_order": "ferromagnetic", "kind_of_order_is_decided_in_this_method": false}, "notes_on_the_results": {"notes": ["The remaining notes are on the crystal's structure and ground state.", "The crystal's relaxation began in space group C2/m with 9 atoms in the primitive cell, and didn't keep that symmetry, though it ended within 0.03 Å of some that it had lacked.", "The ground state's moments on americium are the spins alone, without the orbital moments that spin–orbit coupling brings. The real moments on americium, and their order, may be quite different, or they may vanish.", "The starting and relaxed structures are both distorted forms of one more symmetric crystal, but about different axes of it. The given structure, and any values by direction, are those of one domain of that distortion. A mixture of domains, or warmth, could average the distortion out."]}, "run_times": {"this_property": ["Our DFT code, r²SCAN+rVV10 single point with Bader charges (18 atoms, 72 k-points, spin-polarised): 45 s on 16 vCPUs (AMD EPYC)."]}}